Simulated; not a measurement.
{"formula": "Bi3GeS6", "space_group": "Cmc2_1", "property": "plasma frequency and Fermi velocity", "method": {"name": "r²SCAN+rVV10", "program": "The DFT code and BoltzTraP2 26.3.1", "known_error": "In our tests on 28 metals, its plasma frequencies missed the measured ones by 13% in the median and were mostly too high, most of all in the magnets Fe and FeSn, at 1.7 and 2.6 times the measured."}, "notes": ["BoltzTraP2 interpolated the bands from 80 irreducible k-points. The sums over the Fermi surface are at 300 K, without spin–orbit coupling. The plasma frequency is Drude's, unscreened. All electrons are taken to have one mean free path λ, which isn't calculated. Correlations that make electrons heavier are left out."], "values": {"plasma_frequency_eV": 1.81, "rms_fermi_velocity_1e5_m_per_s": 2.72, "resistivity_times_mean_free_path_1e-16_ohm_m2": 44.5, "lowest_plasma_frequency_eV": 1.53, "highest_plasma_frequency_eV": 1.95, "resistivity_times_mean_free_path_along_best_axis_1e-16_ohm_m2": 40.4, "resistivity_times_mean_free_path_along_worst_axis_1e-16_ohm_m2": 55.3}, "structure": {"cell": {"a": 11.039, "b": 13.769, "c": 6.585}, "sites": [["Bi", "4a", 0, 0.0979, 0], ["Bi", "8b", 0.1899, 0.4015, 0.0933], ["Ge", "4a", 0, 0.3005, 0.626], ["S", "4a", 0, 0.279, 0.2929], ["S", "4a", 0, 0.4538, 0.7447], ["S", "8b", 0.1603, 0.0275, 0.3008], ["S", "8b", 0.1632, 0.2348, 0.7847]], "relaxed_in": "r²SCAN+rVV10", "starting_structure": "a calculated one from the Alexandria database"}, "ground_state": {"method": "r²SCAN+rVV10", "program": "dft", "energy_above_hull_meV_per_atom": 100, "magnetic_order": "none"}, "notes_on_the_results": {"notes": ["The plasma frequency is 1.95 eV along b, 1.92 along a and 1.53 along c, with a root mean square of 1.81.", "The resistivity times λ is 40.4 × 10⁻¹⁶ Ω m² along a, 40.6 along b and 55.3 along c, with a harmonic mean of 44.5.", "The remaining notes are on the crystal's structure and ground state.", "Spin–orbit coupling takes the ground state's density of states at the Fermi level from 0.42 to 0.27 per eV per atom."]}, "run_times": {"this_property": ["r²SCAN+rVV10 single point with band energies, 3 runs (20 atoms, 90 k-points): from 15 s (bands at 39 k-points) to 94 s (bands at 320 k-points) on 16 vCPUs (AMD EPYC), summing to 2.4 min.", "BoltzTraP2, band interpolation and Boltzmann transport, 2 runs (20 atoms, 4 bands): 2 s (39 irreducible k-points) and 3 s (80 irreducible k-points) on 4 vCPUs (AMD EPYC).", "Together these used 38 vCPU-minutes."]}}